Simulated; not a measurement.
{"formula": "RbDyS2", "space_group": "R-3m", "property": "electric field gradients and quadrupole couplings", "method": {"name": "r²SCAN+rVV10", "program": "our DFT code", "known_error": "In our tests on 74 crystals, 83 quadrupole couplings of various elements lay typically 10% from the measured ones, and within 25% four times in five, though small ones can be far off."}, "notes": ["The gradients are for atoms at rest. Vzz is the tensor's principal value of largest size. A coupling is the size of eQVzz/h, for the isotope's tabulated quadrupole moment Q (Stone, IAEA, INDC(NDS)-0833, 2021).", "Any hyperfine field from the 4f moments of Dy is left out.", "The remaining notes are on the crystal's structure and ground state.", "Dy is calculated as trivalent, with its 4f electrons held in the core, so their moment and levels are left out. Its PAW file is pslibrary's, regenerated with an added f projector that was set by agreement with VASP.", "The gap in r²SCAN+rVV10 is usually too narrow, but the 4f levels that are left out, above all Pr's and Tb's, can really lie inside a wide gap, and make the real one narrower still."], "values": {"sites": {"Rb": {"Vzz_1e21_V_per_m2": -7.0, "asymmetry": 0.0, "Vzz_axis": "along c", "isotope": "87Rb", "quadrupole_coupling_size_MHz": 22.6, "highest_NQR_line_MHz": 11.3}, "Dy": {"Vzz_1e21_V_per_m2": null}, "S": {"Vzz_1e21_V_per_m2": -0.102, "asymmetry": 0.0, "isotope": "33S", "quadrupole_coupling_size_MHz": 0.172, "highest_NQR_line_MHz": 0.086}}}, "structure": {"cell": {"a": 4.036, "c": 22.828}, "sites": [["Rb", "3a", 0, 0, 0], ["Dy", "3b", 0, 0, 0.5], ["S", "6c", 0, 0, 0.2312]], "relaxed_in": "r²SCAN+rVV10", "starting_structure": "a measured one from the Crystallography Open Database"}, "ground_state": {"method": "r²SCAN+rVV10", "program": "our DFT code", "energy_above_hull_meV_per_atom": 0, "magnetic_order_without_4f_moments": "none"}, "notes_on_the_results": {"notes": ["In 10²¹ V/m², Vzz comes out as +4.4 (asymmetry 0.00) at Dy. That isn't given as a value, since the 4f electrons are frozen as a round shell, which leaves out their own gradient."]}, "run_times": {"this_property": ["Our DFT code, r²SCAN+rVV10 single point with electric field gradients (4 atoms, 432 k-points): 8 s on 4 vCPUs (AMD EPYC)."]}}